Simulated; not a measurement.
{"material": "amorphous SiO₂/largely crystalline HfO₂ with an oxide layer of 75% Ga and 25% Pr", "family": "dipole layers between amorphous silica and largely crystalline hafnia", "design": {"dopant": "Ga", "codopant": "Pr", "share": 25}, "added_cations_1e14_per_cm2": {"Ga": 5.44, "Pr": 1.81}, "method": "Learned potentials made this structure. NEP89 quenched the two films, and PET-MAD relaxed them, and then, with every mass set to 25 u, melted the middle of the stack at 5000 K, held it at 3200 K for 4.5 ps, cooled it to 1400 K in 9 ps and then to 100 K, and relaxed it. r²SCAN in our DFT code at 500 eV (PAW, Γ point, dipole correction) then relaxed it for up to 12 steps, towards 0.12 eV/Å. Atoms tagged 0 stayed where the potentials put them, and those tagged 2 moved as one body. The undoped stacks' and crystalline oxides' values were calculated beforehand in our DFT code, with the same PAW files. A threshold shift is the vacuum step of a blank, which is the same stack with a layer of HfO₂, less this stack's. The learned potential is poor for open 4f shells, so it melted La in place of Pr, and only the DFT relaxation tells the two apart. There Pr is trivalent, with its 4f electrons held in the core, so their levels are left out of the gap.", "check_against_measurements": "This method missed its check: for six elements, differences between mean shifts were 0.32 V off, where 0.25 was allowed and predicting no change gives 0.44. That supports a large change's direction, and not its size. The other quantities are unchecked. No measured shift was compared for Ga. No measured shift was compared for Pr.", "limits": "There is no silicon channel, gate metal or fixed charge, and the layer was put at the interface by hand. The potentials have no explicit long-range electrostatics. PET-MAD's energies favour large dipoles more than r²SCAN's do, so it probably exaggerates differences between layers. The slab's free faces can set its gap. The melt's height is fixed by an assumed volume for each oxide, which the added thickness mostly repeats.", "note": "This is one small glass. Its step scatters from glass to glass by 0.6 to 1.2 V, depending on the layer, so only the mean of many is a prediction. A state's shares are as our DFT code divides it among the atoms, and another division would give other shares.", "caution": "Some of these results are doubtful; see the notes after them.", "zero_of_the_shifts": "The blank only adds HfO₂ to HfO₂, which should shift nothing, yet its vacuum step lies 0.26 ± 0.05 V from that of the stack with no layer, for an unknown cause. So the zero of these shifts is unsure by about that much, and those from the blank were mostly more negative than the measured ones. This layer's mean shift is negative from the blank and positive from the stack with no layer, so the calculation doesn't show which way it moves a threshold.", "threshold_shift_of_all_cells_V": {"mean": -0.034, "standard_error": 0.068, "cells": 127, "mean_from_the_stack_with_no_layer": 0.227}, "r2SCAN": {"vacuum_step_hafnia_less_silica_eV": -0.584, "slab_gap_eV": 3.171, "highest_filled_state_shares": {"O": 0.93, "Si": 0.0, "Hf": 0.07, "Pr": 0.0, "Ga": 0.0}, "lowest_empty_state_shares": {"O": 0.56, "Si": 0.05, "Hf": 0.07, "Pr": 0.04, "Ga": 0.27}, "threshold_shift_V": -0.382, "largest_force_left_eV_per_angstrom": 0.489, "dopants": {"Ga": {"effective_coordination_number": 4.02, "oxygen_bond_angstrom": 1.871, "share_of_its_oxygens_on_Si": 0.47, "share_of_its_oxygens_on_Hf": 0.47}, "Pr": {"effective_coordination_number": 4.51, "oxygen_bond_angstrom": 2.368, "share_of_its_oxygens_on_Si": 0.6, "share_of_its_oxygens_on_Hf": 0.4}}, "Si_O_Si_bridges": 40, "oxygens_on_one_Si": 16, "O_O_bonds": 0}, "HSE06_on_that_structure": {"vacuum_step_hafnia_less_silica_eV": -0.644, "slab_gap_eV": 4.212}, "structure_from_the_learned_potentials": {"cell_angstrom": [10.5, 10.5, 29.0], "elements": "O Si Si Si O O O Si O O O O O O O Si O O Si Si O O Si O O Si O O Si O Si O Si O Si O O O Si O O O O O Si Si O O O Si O O O O Si O O Si O O O O O Si O Si O Si Si Si O O O O Hf O O O Hf Hf O Hf O Hf Hf O O Hf O O O O Hf O O O O Hf Hf O O O Hf O O Hf O O O O Hf O Hf Hf O O Hf Hf Hf O O O O O O O O O Hf O O Hf Hf Hf Hf O O O O Hf O O O O O Pr O O Pr Ga Ga O O O O Ga O O O O Ga Ga O Ga", "tags": "00010101100101010011101101110001011110000001000010010101011110101100010112121211111222221212111212222222112122211212121121221211112122121122211111111111111111111111", "positions_angstrom": [[7.743, 0.365, 5.65], [9.655, 6.299, 8.268], [7.18, 1.645, 6.525], [8.299, 6.405, 11.099], [1.966, 5.513, 5.852], [2.985, 3.854, 9.864], [10.245, 7.582, 7.483], [2.036, 9.297, 10.415], [1.746, 0.323, 10.945], [6.762, 8.245, 5.455], [7.498, 1.3, 8.103], [9.711, 0.828, 10.867], [8.402, 5.485, 7.618], [4.952, 0.246, 11.756], [0.429, 5.288, 8.19], [8.049, 2.557, 17.347], [3.124, 0.401, 6.876], [3.268, 7.054, 7.614], [9.176, 0.352, 12.339], [1.929, 3.89, 11.08], [9.308, 5.446, 15.136], [9.973, 4.476, 5.898], [5.84, 7.071, 12.77], [5.235, 8.561, 13.168], [5.882, 6.712, 7.442], [0.078, 8.019, 12.276], [6.872, 7.204, 11.508], [7.085, 10.164, 10.22], [1.796, 0.036, 7.746], [5.55, 1.588, 6.325], [4.544, 6.226, 8.2], [0.798, 8.336, 10.83], [3.195, 3.532, 8.292], [9.042, 6.791, 9.684], [2.329, 3.579, 13.935], [0.783, 3.336, 14.226], [3.285, 2.565, 14.816], [1.057, 1.199, 8.64], [6.973, 10.341, 8.652], [4.412, 6.795, 5.316], [4.245, 4.676, 7.818], [9.366, 8.758, 5.464], [4.045, 2.17, 8.401], [1.578, 5.408, 11.417], [7.913, 9.271, 6.044], [8.308, 4.665, 6.22], [7.144, 5.593, 5.417], [2.264, 9.379, 8.791], [2.752, 3.292, 12.38], [2.872, 6.86, 6.036], [5.365, 10.351, 8.294], [4.807, 6.223, 9.754], [7.734, 9.245, 7.693], [3.267, 8.774, 11.372], [6.051, 6.814, 5.831], [0.744, 2.864, 10.697], [7.751, 3.126, 6.194], [6.419, 0.733, 11.282], [2.61, 5.21, 14.139], [3.303, 10.086, 13.775], [9.402, 6.926, 12.187], [1.903, 3.441, 7.28], [7.836, 4.885, 11.105], [0.908, 4.65, 6.757], [9.868, 9.442, 12.727], [4.136, 9.596, 12.493], [0.64, 10.018, 6.775], [0.274, 8.526, 6.284], [4.538, 0.976, 7.443], [0.656, 1.318, 10.24], [1.712, 7.989, 5.646], [7.51, 0.42, 12.498], [0.942, 0.672, 15.591], [2.284, 5.827, 21.863], [7.32, 7.848, 18.4], [10.258, 2.332, 21.656], [5.691, 1.013, 14.891], [2.285, 9.328, 21.866], [10.343, 2.482, 19.572], [2.182, 7.47, 18.156], [8.877, 1.778, 18.492], [2.478, 4.058, 18.263], [9.326, 1.43, 13.558], [3.751, 9.326, 23.263], [6.415, 0.583, 22.161], [7.53, 2.334, 21.864], [5.003, 5.832, 21.679], [6.415, 7.581, 22.162], [0.68, 0.483, 19.943], [5.046, 0.58, 23.636], [10.256, 8.095, 15.578], [7.861, 4.083, 23.68], [10.209, 9.156, 19.482], [1.359, 2.251, 18.153], [1.979, 4.609, 16.454], [7.528, 9.333, 21.866], [6.223, 3.892, 20.065], [3.751, 2.326, 23.263], [9.008, 2.332, 23.244], [10.3, 7.582, 23.611], [7.86, 0.584, 23.679], [10.256, 5.831, 21.656], [3.75, 5.826, 23.261], [5.002, 9.332, 21.68], [0.994, 7.582, 19.957], [2.306, 0.402, 18.208], [2.603, 7.576, 23.68], [3.759, 0.843, 19.496], [2.603, 4.077, 23.679], [5.046, 7.578, 23.637], [1.171, 0.577, 22.144], [9.174, 4.121, 19.603], [0.454, 6.311, 15.61], [1.171, 4.076, 22.142], [8.798, 9.284, 17.947], [2.602, 0.576, 23.684], [5.153, 2.696, 15.963], [9.008, 5.83, 23.244], [5.411, 2.321, 19.449], [0.375, 6.283, 17.696], [10.301, 4.078, 23.612], [8.905, 7.409, 19.629], [10.298, 0.581, 23.612], [5.046, 4.08, 23.638], [3.352, 8.97, 18.68], [5.004, 2.333, 21.68], [0.982, 9.318, 17.945], [7.796, 10.023, 15.227], [5.017, 9.558, 19.615], [6.113, 7.823, 19.976], [2.286, 2.325, 21.866], [10.092, 5.78, 19.578], [1.17, 7.578, 22.142], [9.007, 9.331, 23.244], [7.354, 5.232, 15.533], [7.53, 5.832, 21.865], [1.246, 7.437, 13.292], [6.307, 2.235, 10.848], [7.861, 7.581, 23.678], [6.415, 4.082, 22.162], [10.256, 9.331, 21.656], [4.142, 3.038, 17.898], [3.579, 0.406, 16.583], [6.8, 3.246, 14.822], [2.664, 7.229, 16.142], [5.658, 4.422, 10.841], [7.961, 4.14, 17.163], [6.012, 9.304, 17.842], [5.468, 9.381, 15.641], [2.657, 0.725, 15.023], [2.612, 6.364, 12.577], [6.469, 2.048, 17.483], [1.184, 4.19, 19.914], [7.051, 6.821, 16.783], [6.317, 0.584, 20.042], [7.53, 1.362, 14.549], [5.046, 4.768, 15.852], [6.572, 6.438, 14.037], [8.79, 1.933, 15.977], [4.471, 6.204, 12.436], [3.474, 5.616, 15.858], [10.374, 1.988, 14.99], [3.206, 5.871, 18.611], [9.183, 9.362, 16.143]]}, "structure_after_r2SCAN": {"cell_angstrom": [10.5, 10.5, 29.0], "elements": "O Si Si Si O O O Si O O O O O O O Si O O Si Si O O Si O O Si O O Si O Si O Si O Si O O O Si O O O O O Si Si O O O Si O O O O Si O O Si O O O O O Si O Si O Si Si Si O O O O Hf O O O Hf Hf O Hf O Hf Hf O O Hf O O O O Hf O O O O Hf Hf O O O Hf O O Hf O O O O Hf O Hf Hf O O Hf Hf Hf O O O O O O O O O Hf O O Hf Hf Hf Hf O O O O Hf O O O O O Pr O O Pr Ga Ga O O O O Ga O O O O Ga Ga O Ga", "tags": "00010101100101010011101101110001011110000001000010010101011110101100010112121211111222221212111212222222112122211212121121221211112122121122211111111111111111111111", "positions_angstrom": [[7.743, 0.365, 5.65], [9.655, 6.299, 8.268], [7.18, 1.645, 6.525], [8.415, 6.563, 11.182], [1.966, 5.513, 5.852], [3.032, 3.887, 9.841], [10.245, 7.582, 7.483], [2.216, 9.353, 10.425], [1.928, 0.384, 10.92], [6.762, 8.245, 5.455], [7.498, 1.3, 8.103], [9.87, 0.808, 10.847], [8.402, 5.485, 7.618], [5.172, 0.44, 11.844], [0.429, 5.288, 8.19], [8.619, 2.864, 17.328], [3.124, 0.401, 6.876], [3.268, 7.054, 7.614], [9.415, 0.377, 12.354], [2.117, 3.905, 11.148], [9.74, 5.714, 15.121], [9.973, 4.476, 5.898], [6.07, 7.314, 12.795], [5.357, 8.756, 13.218], [5.882, 6.712, 7.442], [0.32, 8.053, 12.331], [7.128, 7.544, 11.583], [7.151, 10.22, 10.215], [1.796, 0.036, 7.746], [5.55, 1.588, 6.325], [4.544, 6.226, 8.2], [1.049, 8.339, 10.894], [3.195, 3.532, 8.292], [9.094, 6.782, 9.706], [2.82, 3.64, 13.901], [1.254, 3.422, 14.102], [3.738, 2.617, 14.777], [1.057, 1.199, 8.64], [6.973, 10.341, 8.652], [4.412, 6.795, 5.316], [4.245, 4.676, 7.818], [9.366, 8.758, 5.464], [4.045, 2.17, 8.401], [1.813, 5.427, 11.51], [7.913, 9.271, 6.044], [8.308, 4.665, 6.22], [7.144, 5.593, 5.417], [2.264, 9.379, 8.791], [3.175, 3.365, 12.31], [2.872, 6.86, 6.036], [5.365, 10.351, 8.294], [4.819, 6.222, 9.756], [7.734, 9.245, 7.693], [3.532, 8.922, 11.309], [6.051, 6.814, 5.831], [0.925, 2.857, 10.835], [7.751, 3.126, 6.194], [6.66, 0.822, 11.332], [3.119, 5.254, 14.08], [3.268, 10.297, 13.603], [9.627, 6.989, 12.198], [1.903, 3.441, 7.28], [7.79, 5.112, 11.339], [0.908, 4.65, 6.757], [10.155, 9.496, 12.773], [4.288, 9.787, 12.495], [0.64, 10.018, 6.775], [0.274, 8.526, 6.284], [4.538, 0.976, 7.443], [0.792, 1.346, 10.258], [1.712, 7.989, 5.646], [7.77, 0.404, 12.504], [1.172, 0.722, 15.527], [3.088, 6.056, 21.81], [8.116, 8.155, 18.313], [11.061, 2.561, 21.604], [6.25, 1.032, 14.989], [3.089, 9.556, 21.813], [11.02, 2.733, 19.519], [2.891, 7.704, 18.042], [9.521, 2.107, 18.426], [3.127, 4.249, 18.204], [9.652, 1.572, 13.452], [4.554, 9.555, 23.21], [7.219, 0.812, 22.109], [8.334, 2.563, 21.811], [5.806, 6.061, 21.626], [7.219, 7.81, 22.109], [1.434, 0.71, 19.908], [5.849, 0.809, 23.583], [10.808, 8.317, 15.625], [8.665, 4.312, 23.627], [10.966, 9.373, 19.453], [2.015, 2.442, 18.124], [2.51, 4.718, 16.412], [8.331, 9.562, 21.814], [7.005, 4.091, 20.004], [4.554, 2.555, 23.211], [9.811, 2.56, 23.191], [11.104, 7.81, 23.558], [8.663, 0.813, 23.626], [11.06, 6.059, 21.604], [4.553, 6.055, 23.208], [5.806, 9.561, 21.627], [1.775, 7.8, 19.889], [3.024, 0.625, 18.346], [3.406, 7.805, 23.627], [4.523, 1.013, 19.564], [3.406, 4.305, 23.626], [5.85, 7.807, 23.584], [1.975, 0.805, 22.092], [9.904, 4.395, 19.52], [0.944, 6.558, 15.574], [1.974, 4.305, 22.089], [9.574, 9.629, 17.943], [3.406, 0.805, 23.632], [5.632, 2.759, 15.97], [9.811, 6.059, 23.191], [6.138, 2.535, 19.44], [1.041, 6.538, 17.658], [11.105, 4.307, 23.559], [9.669, 7.672, 19.578], [11.102, 0.81, 23.559], [5.85, 4.309, 23.585], [4.095, 9.149, 18.665], [5.807, 2.562, 21.628], [1.715, 9.558, 17.884], [8.623, 10.286, 15.261], [5.789, 9.768, 19.553], [6.956, 8.087, 19.908], [3.089, 2.554, 21.813], [10.829, 6.041, 19.538], [1.974, 7.806, 22.089], [9.81, 9.56, 23.191], [7.81, 5.461, 15.531], [8.333, 6.061, 21.812], [1.51, 7.447, 13.326], [6.609, 2.333, 10.914], [8.664, 7.81, 23.626], [7.219, 4.311, 22.11], [11.06, 9.56, 21.604], [4.755, 3.161, 17.923], [4.017, 0.636, 16.566], [7.236, 3.39, 14.799], [3.19, 7.376, 16.0], [5.699, 4.446, 10.922], [8.422, 4.448, 17.156], [6.74, 9.546, 17.759], [6.612, 9.208, 15.476], [3.018, 0.765, 15.089], [2.906, 6.417, 12.58], [7.08, 2.267, 17.446], [1.908, 4.408, 19.874], [7.634, 7.188, 16.668], [7.089, 0.811, 19.985], [8.004, 1.578, 14.618], [5.544, 4.875, 15.831], [6.819, 6.9, 14.167], [9.313, 2.298, 15.92], [4.788, 6.355, 12.431], [3.972, 5.735, 15.786], [10.771, 2.152, 14.83], [3.889, 6.071, 18.422], [10.188, 9.906, 16.164]]}, "notes_on_the_results": {"known_limit": "Where our DFT code holds a lanthanide's 4f shell in the core, it uses pslibrary's PAW files with an added f projector. That projector was set by agreement with VASP, so a repeat in VASP isn't wholly independent. "}, "run_times": ["melt and quench of 2 cells with the learned potential PET-MAD, 64 runs (164 atoms): 2,189 to 5,315 s each on 4 vCPUs (AMD EPYC, Intel Xeon).", "r²SCAN relaxation in our DFT code, 127 runs (164 atoms): 112 to 1,288 s each on 16 vCPUs (AMD EPYC, Intel Xeon).", "HSE06 single point in our DFT code, 4 runs (164 atoms): 423 to 804 s each on 16 vCPUs (AMD EPYC, Intel Xeon).", "r²SCAN relaxation in our DFT code (164 atoms): 599 s on 16 vCPUs (AMD EPYC)."]}